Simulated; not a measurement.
{"formula": "NiPd5", "space_group": "P-62m", "property": "orbital make-up of the electronic states", "method": {"name": "r²SCAN, with Löwdin's projections of the states", "program": "our DFT code", "known_error": "In our tests on 61 crystals, our DFT code and VASP agreed within 0.05 eV on a centre and 1 point on a share nine times in ten, but another choice of orbitals often changes a share by 10 to 60% of itself, and typically moves a centre by 0.1 eV, or by 0.3 for an early metal's d and 0.7 for a metal's p."}, "notes": ["Our DFT code projects the states on free atoms' orbitals, made orthogonal by Löwdin's method, and our own script averages over energy, so counts and shares are approximate.", "A shell's centre is the mean energy of the middle 80% of its filled states, over all its element's atoms, and its marks are the means around their 10% and 90% points. Its count includes its share of the bonds, so a formally empty shell has one too.", "Energies are from the Fermi level, and states are counted down to −12 eV. A shell may have gaps between its marks, so its centre is a mean and needn't be a level. Weight in a distant band can pull a mark far out, and the centre too.", "Densities of states are of both spins, and are converged to about 5%, except beside narrow peaks and in dips. Those at the Fermi level are averaged over about 0.1 eV, so beside a steep edge they take in its tail.", "The rest of the states lies in shells that aren't named, such as most elements' outer s, or in no orbital, as between the atoms. Most metals' empty p shells aren't projected on, so their neighbours' counts and shares take in part of that weight.", "The remaining notes are on the crystal's structure and ground state.", "r²SCAN can give a metal moments that are too large, or that the real one lacks, and can choose the wrong order."], "caution": "The crystal's structure or ground state is in some doubt; see the notes after the results.", "values": {"filled_shells": {"Ni 3d": {"electrons_per_atom": 8.6, "centre_eV": -2.32, "lower_mark_eV": -4.2, "upper_mark_eV": -0.6}, "Pd 4d": {"electrons_per_atom": 9.3, "centre_eV": -2.59, "lower_mark_eV": -4.7, "upper_mark_eV": -0.5}}, "states_at_the_fermi_level_per_eV_per_atom": 0.98, "mean_states_per_eV_per_atom_in_ranges_from_the_fermi_level": {"−1.5 to 0 eV": 1.77, "−0.3 to 0 eV": 1.7, "0 to 0.3 eV": 0.74, "0 to 1.5 eV": 0.51}, "shares_at_the_fermi_level_percent": {"Pd 4d": 82, "Ni 3d": 10, "the rest": 8}, "states_at_the_fermi_level_per_eV_per_atom_of_its_element": {"Ni 3d": 0.59, "Pd 4d": 0.97}}, "structure": {"cell": {"a": 4.714, "c": 4.518}, "sites": [["Ni", "1a", 0, 0, 0], ["Pd", "2c", "1/3", "2/3", 0], ["Pd", "3g", 0.3301, 0, 0.5]], "relaxed_in": "r²SCAN", "starting_structure": "a calculated one from the Alexandria database"}, "ground_state": {"method": "r²SCAN", "program": "our DFT code", "energy_above_hull_meV_per_atom": 52, "magnetic_order": "ferromagnetic"}, "notes_on_the_results": {"notes": ["Within 1.5 eV of the Fermi level the density of states, per eV and atom and averaged over about 0.1 eV, is highest (2.31) at −0.30 eV. Within 1.5 eV of the Fermi level it is lowest (0.25) at +1.10 eV.", "The remaining notes are on the crystal's structure and ground state.", "Another structure of this formula, one from Alexandria in space group P4/mmm, lies 48 meV per atom below the crystal.", "A distortion to a lower symmetry shifts atoms by up to 0.05 Å, which is averaged out in the structure that is given."]}, "run_times": {"this_property": ["Our DFT code, r²SCAN single point with density of states (24 atoms, 192 k-points, 840-point k-mesh for the density of states, spin-polarised): 17 min on 16 vCPUs (AMD EPYC)."]}}